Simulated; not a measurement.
{"formula": "Sr2IrZn3Ge4", "space_group": "P-4m2", "property": "Mössbauer parameters", "of": {"nucleus": "193Ir"}, "method": {"name": "r²SCAN", "program": "dft", "known_error": "These runs use's own PAW data, which differ from the ground state's."}, "notes": ["Spin–orbit coupling is left out, which can move the gradients at and beside Ir. In our tests it moved some heavy elements' by next to nothing, and Bi's in Bi₂Se₃ by over half."], "values": {"sites": {"Ir": {"isomer_shift_mm_per_s": -0.39, "quadrupole_splitting_mm_per_s": -0.8, "Vzz_1e21_V_per_m2": -5.19, "asymmetry": 0, "Vzz_axis": "along c"}}}, "structure": {"cell": {"a": 4.352, "c": 10.449}, "sites": [["Sr", "2g", 0, 0.5, 0.2485], ["Ir", "1a", 0, 0, 0], ["Zn", "1b", 0.5, 0.5, 0], ["Zn", "2g", 0, 0.5, 0.633], ["Ge", "1c", 0.5, 0.5, 0.5], ["Ge", "1d", 0, 0, 0.5], ["Ge", "2g", 0, 0.5, 0.876]], "relaxed_in": "r²SCAN", "starting_structure": "a calculated one from the Alexandria database"}, "ground_state": {"method": "r²SCAN", "program": "dft", "energy_above_hull_meV_per_atom": 94, "magnetic_order": "none"}, "notes_on_the_results": {"notes": ["The parameters are for atoms at rest. Velocities are for the γ ray of 73 keV. The splitting has the sign of eQVzz, for the ground level's tabulated quadrupole moment Q of +751 mb (Stone, IAEA, INDC(NDS)-0833, 2021).", "By Löwdin's projections in the DFT code, Ir's d orbitals hold 8.20 electrons, and dxy + dx²−y² − (dxz + dyz)/2 − dz² is −0.01, with z along the axis of Vzz. These counts move charge from anions to cations, so they compare only between sites with like neighbours, and to about 0.03 electron. A positive imbalance makes Vzz more positive, but uneven p orbitals, which aren't counted, often outweigh it.", "The isomer shift is against Ir metal, from the density at the nucleus by a straight line that is fitted to the measured shifts of 7 sites. So few sites make the known error itself unsure, and five of them are complex ions, which we calculated in salts of our own choice."]}, "run_times": {"this_property": ["r²SCAN single point with electric field gradients (10 atoms, 1,960 k-points): 40 s on 4 vCPUs (AMD EPYC).", "r²SCAN single point with electric field gradients on a coarser k-mesh as a check (10 atoms, 968 k-points): 60 s on 4 vCPUs (Intel Xeon).", "r²SCAN single point (10 atoms, 432 k-points): 33 s on 4 vCPUs (AMD EPYC).", "Together these used 8.9 vCPU-minutes."]}}